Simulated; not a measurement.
{"formula": "Ba2RhO5", "space_group": "Pnma", "property": "band gap", "method": {"name": "HSE06, without phonons or spin–orbit coupling", "program": "dft", "known_error": "In our one test on a magnet of a 4d or 5d metal HSE06's gap was about 2 eV wider than the measured one, and in 44 magnetic insulators of 3d metals it missed by 0.7 eV on average."}, "notes": ["Whether the gap is direct is judged in the zone of the magnetic cell, which is twice as large as the crystal's primitive cell and folds its bands.", "The remaining notes are on the crystal's structure and ground state.", "r²SCAN can choose the wrong magnetic order, or give one to a crystal that really has none."], "caution": "The crystal's structure or ground state is in some doubt; see the notes after the results.", "values": {"band_gap_eV": 1.61, "gap_type": "indirect, but nearly direct", "least_direct_gap_eV": 1.64}, "structure": {"cell": {"a": 7.322, "b": 5.683, "c": 11.484}, "sites": [["Ba", "4c", 0.019, 0.25, 0.2082], ["Ba", "4c", 0.33, 0.25, 0.9214], ["Rh", "4c", 0.3259, 0.25, 0.566], ["O", "4a", 0, 0, 0], ["O", "4c", 0.2066, 0.25, 0.4143], ["O", "4c", 0.4741, 0.25, 0.6983], ["O", "8d", 0.1777, 0.0083, 0.6205]], "relaxed_in": "r²SCAN", "starting_structure": "a calculated one from the Alexandria database"}, "ground_state": {"method": "r²SCAN", "program": "dft", "energy_above_hull_meV_per_atom": 13, "band_gap_eV": 0.75, "magnetic_order": "antiferromagnetic"}, "notes_on_the_results": {"notes": ["The remaining notes are on the crystal's structure and ground state.", "The ground state leaves out spin–orbit coupling, which is strong on Rh, and can change or remove the moments, and with them the order and any gap."]}, "run_times": {"this_property": ["HSE06 single point with band energies (64 atoms, 6 k-points, bands at 7 k-points, spin-polarised): 3.3 min on 32 vCPUs (Intel Xeon)."]}}